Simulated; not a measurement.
{"formula": "Tl2AgU2Te6", "space_group": "C2/m", "property": "magnetic ground state among collinear orders", "method": {"name": "r²SCAN+rVV10", "program": "dft", "known_error": "On compounds of Ce, Yb and the actinides in our tests, it told rightly whether a magnet has a net moment or is an antiferromagnet in 29 of 41, and gave moments to 30 of 43 that have no magnetic order. Its competing phases and elements may have used any of our builds. Put on one zero, their energies agreed within 0.13 meV per atom in nine of ten, but about one magnetic run in fifty ended in another state."}, "notes": ["The moments are spins alone, and a site's is that within a sphere whose radius is about 0.4 of its atom's shortest bond.", "A label such as Te2 counts that element's sites, in the structure's order.", "The values with spin–orbit coupling rest on a further run, with no atom moved and the spins started along c. All the others leave it out. A small change in an actinide's spin doesn't show that the coupling matters little.", "A partly filled 5f shell has several states in r²SCAN, and a calculation can end in one that is up to 0.1 eV per atom above the lowest, with another gap and another ranking of the magnetic orders.", "The moments on uranium are the spins alone, without the orbital moment, which opposes the spin and is usually as large or larger. The real moments on uranium, and their order, may be quite different, or they may vanish."], "caution": "Some of these results are doubtful; see the notes after them.", "structure": {"cell": {"a": 7.524, "b": 12.84, "c": 8.438, "beta": 106.79}, "sites": [["Tl", "4g", 0, 0.1653, 0], ["Ag", "2c", 0, 0, 0.5], ["U", "4h", 0, 0.3315, 0.5], ["Te", "4i", 0.276, 0, 0.2836], ["Te", "8j", 0.2425, 0.1686, 0.7179]], "relaxed_in": "r²SCAN+rVV10", "starting_structure": "a calculated one from the Alexandria database"}, "values": {"magnetic_order": "antiferromagnetic", "kind_of_order_is_decided_in_this_method": true, "net_moment_μB_per_formula_unit": 0.0, "site_moments_μB": {"U": [2.02, -2.02], "Te2": [0.1, -0.1, 0.0]}, "with_spin_orbit": {"sizes_of_spin_moments_μB": {"U": 1.83}}, "without_it_on_the_same_k_points": {"sizes_of_spin_moments_μB": {"U": 2.02}}, "list_of_orders": [{"order": "the ground state's order (spins opposed in half of the U–U pairs at 4.31 Å, all at 4.34 Å and all at 8.43 Å)", "energy_meV_per_magnetic_atom": -19.3}, {"order": "spins opposed in half of the U–U pairs at 4.31 Å, all at 4.34 Å and none at 8.43 Å", "energy_meV_per_magnetic_atom": -18.8}, {"order": "spins opposed in none of the U–U pairs at 4.31 Å, all at 4.34 Å and none at 8.43 Å", "energy_meV_per_magnetic_atom": -14.5}, {"order": "spins opposed in none of the U–U pairs at 4.31 Å, all at 4.34 Å and all at 8.43 Å", "energy_meV_per_magnetic_atom": -13.4}, {"order": "spins opposed in all of the U–U pairs at 4.31 Å, none at 4.34 Å and all at 8.43 Å", "energy_meV_per_magnetic_atom": -12.0}, {"order": "parallel spins", "energy_meV_per_magnetic_atom": 0}]}, "ground_state": {"method": "r²SCAN+rVV10", "program": "dft", "energy_above_hull_meV_per_atom": 99}, "notes_on_the_results": {"notes": ["By their coarse meshes of k-points, the list's energies can be several meV off.", "Spins are opposed in half of the U–U pairs at 4.31 Å and in all at 4.33 Å. The spins form (1 1 −1) layers 1.9 to 3.8 Å apart, two up and two down.", "This is the lowest state found from 13 collinear starts. The list's distances and energies, per U, are from rougher runs with fewer k-points, on the structure relaxed from parallel spins. With the two compared states relaxed and with the full k-points, this state lies 19.7 meV per U below parallel spins. The list leaves out further states, from −10.4 up. In the list, the states at −14.5, −13.4 and 0 are metals.", "In its magnetic order, a distortion strains the crystal by up to 0.3% and shifts atoms by up to 0.01 Å, which is averaged out in the structure that is given.", "The ground state's band edges weren't searched for again with spin–orbit coupling, so its gap with that may be too wide.", "In r²SCAN+rVV10, a gap as narrow as this crystal's is often half the real one, or less."]}}